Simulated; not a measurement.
{"formula": "ErCu3O2(SeO3)2Cl", "space_group": "Pmmn", "property": "infrared spectrum", "method": {"name": "r²SCAN, from the harmonic vibrations at Γ and the Born charges, with those charges from Berry phases, and with the electronic permittivity in HSE06", "program": "our DFT code", "known_error": "In our tests of r²SCAN on 200 measured infrared and Raman lines of 41 crystals, half of the frequencies were within 1.6% and nine in ten within 7%, soft ones worst, but no intensity was compared with a measurement; none of those tests used our PAW files with 4f in the core or was on a magnet."}, "notes": ["In our tests HSE06's electronic permittivity was 5% below the measured one in MnO, and 7 to 25% below PBEsol+U's in four oxides.", "By symmetry, the optical modes are 12Ag + 6B1g + 9B2g + 12B3g, seen in Raman spectra alone; 14B1u + 14B2u + 11B3u, seen in infrared spectra alone; and 9Au, seen in neither.", "Only a few kinds of bond are examined in naming a mode's motion, so it may also stretch others.", "The lines are at their harmonic, transverse frequencies. Stability away from Γ wasn't calculated. Intensities are areas, averaged over directions and for a mole of the formula as it's written. A relative one has the largest as 100, and is null where symmetry forbids the line. Brackets give the direction of the field that is absorbed. Only the main shares of the kinetic energy are given.", "The remaining notes are on the crystal's structure and ground state.", "Er is calculated as trivalent, with its 4f electrons held in the core, so their moment and levels are left out. Its PAW file is pslibrary's, regenerated with an added f projector that was set by agreement with VASP.", "r²SCAN can choose the wrong magnetic order, or give one to a crystal that really has none."], "caution": "Some of these results are doubtful; see the notes after them.", "structure": {"origin_choice": 2, "cell": {"a": 6.266, "b": 9.402, "c": 6.958}, "sites": [["Er", "2a", 0.25, 0.25, 0.2641], ["Cu", "2a", 0.25, 0.25, 0.7942], ["Cu", "4c", 0, 0, 0], ["Se", "4e", 0.25, 0.5616, 0.5892], ["Cl", "2b", 0.25, 0.75, 0.1436], ["O", "4e", 0.25, 0.1121, 0.9969], ["O", "4e", 0.25, 0.1195, 0.5734], ["O", "8g", 0.0375, 0.5893, 0.7387]], "relaxed_in": "r²SCAN", "starting_structure": "a measured one from the Crystallography Open Database"}, "values": {"infrared_active_lines": 39, "strongest_line_cm-1": 681, "its_intensity_km_per_mol": 1202, "total_intensity_km_per_mol": 6369, "highest_polar_longitudinal_frequency_cm-1": 824, "lines": [{"frequency_cm-1": 34, "symmetry": "B3u (∥ a)", "relative_intensity": 10, "raman_active": false, "kinetic_energy": "Cl 67%, Cu 33%"}, {"frequency_cm-1": 42, "symmetry": "Au", "relative_intensity": null, "raman_active": false, "kinetic_energy": "Cu 69%, Se 17%"}, {"frequency_cm-1": 48, "symmetry": "B2g", "relative_intensity": null, "raman_active": true, "kinetic_energy": "Cl 84%"}, {"frequency_cm-1": 56, "symmetry": "B2u (∥ b)", "relative_intensity": 10, "raman_active": false, "kinetic_energy": "Cl 61%, Cu 35%"}, {"frequency_cm-1": 66, "symmetry": "B1g", "relative_intensity": null, "raman_active": true, "kinetic_energy": "O 100%"}, {"frequency_cm-1": 70, "symmetry": "B3u (∥ a)", "relative_intensity": 1, "raman_active": false, "kinetic_energy": "Cu 85%"}, {"frequency_cm-1": 77, "symmetry": "B3g", "relative_intensity": null, "raman_active": true, "kinetic_energy": "Se 55%, O 31%"}, {"frequency_cm-1": 82, "symmetry": "B2u (∥ b)", "relative_intensity": 3, "raman_active": false, "kinetic_energy": "Se 35%, Cu 29%, O 18%"}, {"frequency_cm-1": 88, "symmetry": "B2g", "relative_intensity": null, "raman_active": true, "kinetic_energy": "Er 74%"}, {"frequency_cm-1": 89, "symmetry": "B3g", "relative_intensity": null, "raman_active": true, "kinetic_energy": "Cl 82%"}, {"frequency_cm-1": 90, "symmetry": "Ag", "relative_intensity": null, "raman_active": true, "kinetic_energy": "Er 75%"}, {"frequency_cm-1": 95, "symmetry": "B2g", "relative_intensity": null, "raman_active": true, "kinetic_energy": "Cu 56%, O 31%"}, {"frequency_cm-1": 104, "symmetry": "B3u (∥ a)", "relative_intensity": 4, "raman_active": false, "kinetic_energy": "Er 52%, Cu 39%"}, {"frequency_cm-1": 109, "symmetry": "B1u (∥ c)", "relative_intensity": 11, "raman_active": false, "kinetic_energy": "Er 45%, Cl 42%"}, {"frequency_cm-1": 112, "symmetry": "Ag", "relative_intensity": null, "raman_active": true, "kinetic_energy": "Cl 90%"}, {"frequency_cm-1": 113, "symmetry": "Au", "relative_intensity": null, "raman_active": false, "kinetic_energy": "Cu 50%, Se 38%"}, {"frequency_cm-1": 115, "symmetry": "B2u (∥ b)", "relative_intensity": 5, "raman_active": false, "kinetic_energy": "Er 42%, Cu 30%"}, {"frequency_cm-1": 121, "symmetry": "B1u (∥ c)", "relative_intensity": 0, "raman_active": false, "kinetic_energy": "Cu 45%, Cl 41%"}, {"frequency_cm-1": 133, "symmetry": "B3g", "relative_intensity": null, "raman_active": true, "kinetic_energy": "Er 83%"}, {"frequency_cm-1": 135, "symmetry": "Au", "relative_intensity": null, "raman_active": false, "kinetic_energy": "O 66%, Cu 34%"}, {"frequency_cm-1": 140, "symmetry": "B1g", "relative_intensity": null, "raman_active": true, "kinetic_energy": "Se 67%, O 33%"}, {"frequency_cm-1": 140, "symmetry": "B2u (∥ b)", "relative_intensity": 4, "raman_active": false, "kinetic_energy": "Se 36%, Cu 24%, Er 18%"}, {"frequency_cm-1": 142, "symmetry": "B3u (∥ a)", "relative_intensity": 0, "raman_active": false, "kinetic_energy": "Cu 50%, Se 29%"}, {"frequency_cm-1": 147, "symmetry": "B2g", "relative_intensity": null, "raman_active": true, "kinetic_energy": "O 41%, Cu 27%, Se 19%"}, {"frequency_cm-1": 147, "symmetry": "B1u (∥ c)", "relative_intensity": 0, "raman_active": false, "kinetic_energy": "Cu 53%, Se 17%"}, {"frequency_cm-1": 162, "symmetry": "B3g", "relative_intensity": null, "raman_active": true, "kinetic_energy": "Se 63%, O 19%"}, {"frequency_cm-1": 165, "symmetry": "Ag", "relative_intensity": null, "raman_active": true, "kinetic_energy": "Se 64%, O 19%"}, {"frequency_cm-1": 176, "symmetry": "B1u (∥ c)", "relative_intensity": 0, "raman_active": false, "kinetic_energy": "Se 49%, Cu 34%, O 17%"}, {"frequency_cm-1": 178, "symmetry": "B2g", "relative_intensity": null, "raman_active": true, "kinetic_energy": "O 49%, Se 29%, Er 19%"}, {"frequency_cm-1": 185, "symmetry": "Au", "relative_intensity": null, "raman_active": false, "kinetic_energy": "O 53%, Cu 46%"}, {"frequency_cm-1": 189, "symmetry": "Ag", "relative_intensity": null, "raman_active": true, "kinetic_energy": "Se 47%, Cu 29%, O 20%"}, {"frequency_cm-1": 189, "symmetry": "B3u (∥ a)", "relative_intensity": 16, "raman_active": false, "kinetic_energy": "Cu 47%, O 30%"}, {"frequency_cm-1": 190, "symmetry": "B2u (∥ b)", "relative_intensity": 6, "raman_active": false, "kinetic_energy": "Cu 58%, O 39%"}, {"frequency_cm-1": 193, "symmetry": "Au", "relative_intensity": null, "raman_active": false, "kinetic_energy": "Cu 48%, O 43%"}, {"frequency_cm-1": 197, "symmetry": "B3u (∥ a)", "relative_intensity": 6, "raman_active": false, "kinetic_energy": "Cu 57%, O 31%"}, {"frequency_cm-1": 210, "symmetry": "B1u (∥ c)", "relative_intensity": 4, "raman_active": false, "kinetic_energy": "Cu 53%, O 26%, Se 19%"}, {"frequency_cm-1": 217, "symmetry": "B3g", "relative_intensity": null, "raman_active": true, "kinetic_energy": "Cu 47%, O 42%"}, {"frequency_cm-1": 220, "symmetry": "B3u (∥ a)", "relative_intensity": 0, "raman_active": false, "kinetic_energy": "O 89%"}, {"frequency_cm-1": 230, "symmetry": "Ag", "relative_intensity": null, "raman_active": true, "kinetic_energy": "O 34%, Se 34%, Cu 25%"}, {"frequency_cm-1": 242, "symmetry": "B2u (∥ b)", "relative_intensity": 3, "raman_active": false, "kinetic_energy": "Cu 48%, O 24%, Se 21%"}, {"frequency_cm-1": 267, "symmetry": "B1u (∥ c)", "relative_intensity": 7, "raman_active": false, "kinetic_energy": "Cu 57%, Se 31%"}, {"frequency_cm-1": 281, "symmetry": "B2u (∥ b)", "relative_intensity": 5, "raman_active": false, "kinetic_energy": "Cu 41%, O 40%, Se 17%"}, {"frequency_cm-1": 290, "symmetry": "B3g", "relative_intensity": null, "raman_active": true, "kinetic_energy": "O 56%, Se 25%, Cu 16%"}, {"frequency_cm-1": 292, "symmetry": "Au", "relative_intensity": null, "raman_active": false, "kinetic_energy": "O 55%, Cu 28%, Se 17%"}, {"frequency_cm-1": 294, "symmetry": "B1u (∥ c)", "relative_intensity": 4, "raman_active": false, "kinetic_energy": "Cu 66%, O 21%"}, {"frequency_cm-1": 300, "symmetry": "B3u (∥ a)", "relative_intensity": 5, "raman_active": false, "kinetic_energy": "O 54%, Cu 28%, Se 17%"}, {"frequency_cm-1": 311, "symmetry": "B2u (∥ b)", "relative_intensity": 1, "raman_active": false, "kinetic_energy": "Cu 71%, O 20%"}, {"frequency_cm-1": 317, "symmetry": "B1g", "relative_intensity": null, "raman_active": true, "kinetic_energy": "O 97%"}, {"frequency_cm-1": 331, "symmetry": "B2g", "relative_intensity": null, "raman_active": true, "kinetic_energy": "O 94%"}, {"frequency_cm-1": 337, "symmetry": "Ag", "relative_intensity": null, "raman_active": true, "kinetic_energy": "O 72%, Se 18%"}, {"frequency_cm-1": 345, "symmetry": "B1u (∥ c)", "relative_intensity": 4, "raman_active": false, "kinetic_energy": "O 66%, Cu 21%"}, {"frequency_cm-1": 361, "symmetry": "B3g", "relative_intensity": null, "raman_active": true, "kinetic_energy": "O 97%"}, {"frequency_cm-1": 378, "symmetry": "B1g", "relative_intensity": null, "raman_active": true, "kinetic_energy": "O 89%"}, {"frequency_cm-1": 389, "symmetry": "Ag", "relative_intensity": null, "raman_active": true, "kinetic_energy": "O 93%"}, {"frequency_cm-1": 393, "symmetry": "B2g", "relative_intensity": null, "raman_active": true, "kinetic_energy": "O 91%"}, {"frequency_cm-1": 413, "symmetry": "B3g", "relative_intensity": null, "raman_active": true, "kinetic_energy": "O 98%"}, {"frequency_cm-1": 413, "symmetry": "Au", "relative_intensity": null, "raman_active": false, "kinetic_energy": "O 92%"}, {"frequency_cm-1": 428, "symmetry": "B3u (∥ a)", "relative_intensity": 0, "raman_active": false, "kinetic_energy": "O 94%"}, {"frequency_cm-1": 430, "symmetry": "B2u (∥ b)", "relative_intensity": 0, "raman_active": false, "kinetic_energy": "O 98%"}, {"frequency_cm-1": 460, "symmetry": "B1u (∥ c)", "relative_intensity": 1, "raman_active": false, "kinetic_energy": "O 90%"}, {"frequency_cm-1": 463, "symmetry": "B2u (∥ b)", "relative_intensity": 7, "raman_active": false, "kinetic_energy": "O 81%"}, {"frequency_cm-1": 467, "symmetry": "Ag", "relative_intensity": null, "raman_active": true, "kinetic_energy": "O 86%"}, {"frequency_cm-1": 505, "symmetry": "B3g", "relative_intensity": null, "raman_active": true, "kinetic_energy": "O 85%"}, {"frequency_cm-1": 508, "symmetry": "B1u (∥ c)", "relative_intensity": 65, "raman_active": false, "kinetic_energy": "O 80%"}, {"frequency_cm-1": 517, "symmetry": "B1g", "relative_intensity": null, "raman_active": true, "kinetic_energy": "O 97%"}, {"frequency_cm-1": 519, "symmetry": "B2u (∥ b)", "relative_intensity": 0, "raman_active": false, "kinetic_energy": "O 87%"}, {"frequency_cm-1": 534, "symmetry": "B2g", "relative_intensity": null, "raman_active": true, "kinetic_energy": "O 96%"}, {"frequency_cm-1": 541, "symmetry": "B1u (∥ c)", "relative_intensity": 4, "raman_active": false, "kinetic_energy": "O 92%"}, {"frequency_cm-1": 541, "symmetry": "B3g", "relative_intensity": null, "raman_active": true, "kinetic_energy": "O 90%"}, {"frequency_cm-1": 545, "symmetry": "B2u (∥ b)", "relative_intensity": 38, "raman_active": false, "kinetic_energy": "O 82%, Cu 17%"}, {"frequency_cm-1": 552, "symmetry": "Ag", "relative_intensity": null, "raman_active": true, "kinetic_energy": "O 92%"}, {"frequency_cm-1": 585, "symmetry": "Ag", "relative_intensity": null, "raman_active": true, "kinetic_energy": "O 94%"}, {"frequency_cm-1": 587, "symmetry": "Au", "relative_intensity": null, "raman_active": false, "kinetic_energy": "O 78%, Cu 20%"}, {"frequency_cm-1": 599, "symmetry": "B3u (∥ a)", "relative_intensity": 87, "raman_active": false, "kinetic_energy": "O 80%, Cu 18%"}, {"frequency_cm-1": 624, "symmetry": "B1u (∥ c)", "relative_intensity": 0, "raman_active": false, "kinetic_energy": "O 88%"}, {"frequency_cm-1": 681, "symmetry": "B2u (∥ b)", "relative_intensity": 100, "raman_active": false, "kinetic_energy": "O 81%, Se 19%", "motion": "stretches Se–O"}, {"frequency_cm-1": 686, "symmetry": "B3g", "relative_intensity": null, "raman_active": true, "kinetic_energy": "O 83%, Se 17%", "motion": "stretches Se–O"}, {"frequency_cm-1": 703, "symmetry": "B3u (∥ a)", "relative_intensity": 88, "raman_active": false, "kinetic_energy": "O 85%", "motion": "stretches Se–O"}, {"frequency_cm-1": 705, "symmetry": "Au", "relative_intensity": null, "raman_active": false, "kinetic_energy": "O 86%", "motion": "stretches Se–O"}, {"frequency_cm-1": 717, "symmetry": "B2g", "relative_intensity": null, "raman_active": true, "kinetic_energy": "O 84%, Se 16%", "motion": "stretches Se–O"}, {"frequency_cm-1": 719, "symmetry": "B1g", "relative_intensity": null, "raman_active": true, "kinetic_energy": "O 85%, Se 15%", "motion": "stretches Se–O"}, {"frequency_cm-1": 748, "symmetry": "Ag", "relative_intensity": null, "raman_active": true, "kinetic_energy": "O 87%", "motion": "stretches Se–O"}, {"frequency_cm-1": 780, "symmetry": "B1u (∥ c)", "relative_intensity": 22, "raman_active": false, "kinetic_energy": "O 86%", "motion": "stretches Se–O"}, {"frequency_cm-1": 788, "symmetry": "B3g", "relative_intensity": null, "raman_active": true, "kinetic_energy": "O 93%", "motion": "stretches Se–O"}, {"frequency_cm-1": 792, "symmetry": "B2u (∥ b)", "relative_intensity": 1, "raman_active": false, "kinetic_energy": "O 92%", "motion": "stretches Se–O"}, {"frequency_cm-1": 816, "symmetry": "Ag", "relative_intensity": null, "raman_active": true, "kinetic_energy": "O 93%", "motion": "stretches Se–O"}, {"frequency_cm-1": 820, "symmetry": "B1u (∥ c)", "relative_intensity": 5, "raman_active": false, "kinetic_energy": "O 92%", "motion": "stretches Se–O"}]}, "ground_state": {"method": "r²SCAN", "program": "our DFT code", "energy_above_hull_meV_per_atom": 0, "magnetic_order_without_4f_moments": "ferromagnetic", "kind_of_order_is_decided_in_this_method": false}, "notes_on_the_results": {"notes": ["The second strongest line, at 703 cm⁻¹, is 88% as strong as the strongest, so a small error could make them change places.", "The Born charges, as means over directions and each element's atoms, are 4.34 for Er, 1.77 for Cu, 2.61 for Se, −1.52 for Cl and −1.67 for O. A line's dipole needn't follow from the mean Born charges, since their principal values run from 1.26 to 2.14 for Cu, from 1.32 to 3.39 for Se, from −1.72 to −1.17 for Cl and from −2.75 to −0.98 for O.", "The remaining notes are on the crystal's structure and ground state.", "The magnetic order is undecided, since the lowest states are too close to rank with confidence.", "The gap depends on the order: in r²SCAN and on the same k-points, another state, with opposed spins and no net moment, has a gap that is 0.11 eV wider.", "Without a U, the gap in r²SCAN of a compound with moments on an open d shell can be several times too narrow."]}, "run_times": {"this_property": ["Our DFT code, r²SCAN finite-difference Γ-point phonons with their ground state, 2 runs (30 atoms, spin-polarised): 49 min (72 k-points) and 2.7 h (240 k-points) on 16 vCPUs (Intel Xeon).", "Our DFT code, r²SCAN single point with Berry-phase polarisation, 31 runs (30 atoms, 144 k-points, spin-polarised): 27 s to 3.6 min each on 16 vCPUs, summing to 58 min.", "Our DFT code, HSE06 single point (30 atoms, 24 k-points, spin-polarised): 6.2 min on 16 vCPUs (AMD EPYC).", "Our DFT code, HSE06 DFPT permittivity and Born charges with their ground state (30 atoms, 24 k-points, spin-polarised): 61 min on 32 vCPUs (Intel Xeon).", "Together these used 105 vCPU-hours."]}}